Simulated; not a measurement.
{"formula": "Ce6AmO12", "space_group": "R-3", "property": "orbital make-up of the electronic states", "method": {"name": "r²SCAN+U (U = 1 eV on Ce), with Löwdin's projections of the states", "program": "dft", "known_error": "We haven't tested it with a U on an f shell, and without a U another choice of orbitals often changes a share by 10 to 60% of itself, and typically moves a centre by 0.1 eV, or by 0.3 for an early metal's d and 0.7 for a metal's p."}, "notes": ["The DFT code projects the states on free atoms' orbitals, made orthogonal by Löwdin's method, and our own script averages over energy, so counts and shares are approximate.", "A shell's centre is the mean energy of the middle 80% of its filled states, over all its element's atoms, and its marks are the means around their 10% and 90% points. Its count includes its share of the bonds, so a formally empty shell has one too.", "What a shell has below the lowest energy that is counted, as in the 2s bands of N, O and F, is left out, so its count can be short.", "Energies are from the Fermi level, and states are counted down to −12 eV. A shell may have gaps between its marks, so its centre is a mean and needn't be a level. Weight in a distant band can pull a mark far out, and the centre too.", "The U lowers the filled states of the shell that it acts on and raises the empty ones, so these figures depend on its size.", "In reality the 5f states of Am are much changed by spin–orbit coupling and by correlation, which are left out, so their figures are only a rough guide.", "Densities of states are of both spins, and are converged to about 5%, except beside narrow peaks and in dips. Those at the Fermi level are averaged over about 0.1 eV, so beside a steep edge they take in its tail.", "The rest of the states lies in shells that aren't named, such as most elements' outer s, or in no orbital, as between the atoms. Most metals' empty p shells aren't projected on, so their neighbours' counts and shares take in part of that weight.", "The d shells of Ce and Am are wide enough to take in part of the neighbours' states, so their weight in the filled states and at the Fermi level can be too high.", "These states are calculated without spin–orbit coupling, which would split Ce 4f.", "The remaining notes are on the crystal's structure and ground state.", "Nearly all the compounds of Am from which the hull is built are copies of like elements' compounds, so a missing competing phase is likelier than usual.", "A partly filled 5f shell has several states in r²SCAN, and a calculation can end in one that is up to 0.1 eV per atom above the lowest, with another gap and another ranking of the magnetic orders. In our tests against measurement, r²SCAN bound trivalent americium too weakly, by about 0.8 eV for each Am atom, and tetravalent by 0.4. So it can make americium divalent where it really isn't.", "The ground state's moments on americium are the spins alone, without the orbital moments that spin–orbit coupling brings. In trivalent americium, the usual kind, the orbital moment cancels the spin, so americium may really have no moment.", "r²SCAN+U can choose the wrong magnetic order, or give one to a crystal that really has none."], "caution": "The crystal's structure or ground state is in some doubt; see the notes after the results.", "values": {"filled_shells": {"Ce 5d": {"electrons_per_atom": 1.3, "centre_eV": -4.44, "lower_mark_eV": -5.2, "upper_mark_eV": -3.3}, "Ce 4f": {"electrons_per_atom": 0.9, "centre_eV": -1.39, "lower_mark_eV": -3.9, "upper_mark_eV": 0.0}, "Am 6d": {"electrons_per_atom": 1.2, "centre_eV": -4.45, "lower_mark_eV": -5.2, "upper_mark_eV": -3.2}, "Am 5f": {"electrons_per_atom": 6.1, "centre_eV": -1.18, "lower_mark_eV": -3.4, "upper_mark_eV": -0.4}, "O 2p": {"electrons_per_atom": 4.7, "centre_eV": -3.79, "lower_mark_eV": -5.0, "upper_mark_eV": -2.7}}, "states_at_the_fermi_level_per_eV_per_atom": 1.16, "mean_states_per_eV_per_atom_in_ranges_from_the_fermi_level": {"−1.5 to 0 eV": 0.31, "−0.3 to 0 eV": 0.5, "0 to 0.3 eV": 0.56, "0 to 1.5 eV": 0.66}, "shares_at_the_fermi_level_percent": {"Ce 4f": 92, "Am 5f": 3, "O 2p": 3, "Ce 5d": 1, "the rest": 1}, "states_at_the_fermi_level_per_eV_per_atom_of_its_element": {"Ce 5d": 0.036, "Ce 4f": 3.39, "Am 6d": 0.078, "Am 5f": 0.69, "O 2p": 0.048}}, "structure": {"cell": {"a": 10.344, "c": 9.55}, "sites": [["Ce", "18f", 0.0477, 0.256, 0.6537], ["Am", "3a", 0, 0, 0], ["O", "18f", 0.0355, 0.22, 0.3974], ["O", "18f", 0.0378, 0.2155, 0.8949]], "relaxed_in": "r²SCAN+U (U = 1 eV on Ce)", "starting_structure": "a guess, made by putting other elements into another crystal's structure, with its cell estimated from like compounds, by learned potentials and a fit to DFT's volumes"}, "ground_state": {"method": "r²SCAN+U", "program": "dft", "energy_above_hull_meV_per_atom": 3, "magnetic_order": "ferromagnetic", "kind_of_order_is_decided_in_this_method": false}, "notes_on_the_results": {"notes": ["Within 1.5 eV of the Fermi level the density of states, per eV and atom and averaged over about 0.1 eV, is highest (2.77) at the upper end of that range. Unaveraged, it is under 0.002, as in a gap or a very light band, from about −0.82 to −0.42 eV.", "The remaining notes are on the crystal's structure and ground state.", "Two compounds that might be among its lowest competing phases, Ce₁₅AmO₂₄ (structure by analogy, space group C2, with 40 atoms in its primitive cell) and Ce₅Am₁₁O₂₄ (structure by analogy, space group P1, with 40 atoms in its primitive cell), went uncalculated, so the energy above the hull may be too low.", "The magnetic order is undecided, since the lowest states are too close to rank with confidence.", "The electrons with a U may settle in several states, and this is the lowest that a search found in this cell.", "r²SCAN puts the filled 5f levels of americium too high and the empty ones too low, which can close a gap, and then makes its magnetic order unreliable. Such salts are usually insulators, so the real crystal may well have a gap."]}, "run_times": {"this_property": ["r²SCAN+U single point with density of states (19 atoms, 6×6×6 k-mesh, 10×10×10 k-mesh for the density of states, spin-polarised): 3.5 min on 16 vCPUs (Intel Xeon)."]}}